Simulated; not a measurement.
{"formula": "Co(C6H4O2N)2(C6H6N4)2·6H2O", "space_group": "P-1", "property": "a calculation that gave no result", "of": {"calculation": "an absorption spectrum", "settings": {"gap": "HSE06", "wavelength": 589, "thickness": 500}}, "method": {"name": "an absorption spectrum, for the crystal as relaxed in r²SCAN+rVV10", "program": "dft"}, "notes": ["The remaining notes are on the crystal's structure and ground state.", "Without a U, the gap in r²SCAN+rVV10 of a compound with moments on an open d shell can be several times too narrow.", "r²SCAN+rVV10 can choose the wrong magnetic order, or give one to a crystal that really has none."], "caution": "The crystal's structure or ground state is in some doubt; see the notes after the results.", "structure": {"cell": {"a": 8.658, "b": 9.212, "c": 9.747, "alpha": 104.32, "beta": 101.46, "gamma": 106.99}, "sites": [["Co", "1a", 0, 0, 0], ["C", "2i", 0.0669, 0.5167, 0.3509], ["C", "2i", 0.1158, 0.5817, 0.731], ["C", "2i", 0.1405, 0.6749, 0.3567], ["C", "2i", 0.1662, 0.4511, 0.4273], ["C", "2i", 0.1979, 0.3845, 0.0605], ["C", "2i", 0.287, 0.8413, 0.0994], ["C", "2i", 0.3098, 0.7584, 0.4346], ["C", "2i", 0.3332, 0.544, 0.5035], ["C", "2i", 0.3377, 0.2348, 0.1062], ["C", "2i", 0.3613, 0.0906, 0.1165], ["C", "2i", 0.366, 0.4785, 0.1071], ["C", "2i", 0.4596, 0.9079, 0.1585], ["O", "2i", 0.0256, 0.9559, 0.7803], ["O", "2i", 0.1678, 0.7274, 0.7397], ["O", "2i", 0.2056, 0.5119, 0.7847], ["O", "2i", 0.2349, 0.2127, 0.7157], ["O", "2i", 0.2539, 0.1119, 0.4296], ["N", "2i", 0.1808, 0.2323, 0.0604], ["N", "2i", 0.226, 0.9562, 0.0735], ["N", "2i", 0.4063, 0.6946, 0.5062], ["N", "2i", 0.453, 0.3814, 0.1355], ["N", "2i", 0.4958, 0.9339, 0.8319], ["H", "2i", 0.0847, 0.0774, 0.297], ["H", "2i", 0.0687, 0.8673, 0.7592], ["H", "2i", 0.0687, 0.7334, 0.3015], ["H", "2i", 0.0902, 0.4171, 0.0263], ["H", "2i", 0.1139, 0.3308, 0.4309], ["H", "2i", 0.1589, 0.1317, 0.7443], ["H", "2i", 0.2073, 0.3095, 0.7423], ["H", "2i", 0.2055, 0.7188, 0.0737], ["H", "2i", 0.2419, 0.1435, 0.5296], ["H", "2i", 0.3686, 0.1823, 0.4385], ["H", "2i", 0.3695, 0.8815, 0.4394], ["H", "2i", 0.4112, 0.4957, 0.5661], ["H", "2i", 0.3735, 0.8494, 0.7958], ["H", "2i", 0.4315, 0.6024, 0.1214], ["H", "2i", 0.4157, 0.5863, 0.8342], ["H", "2i", 0.4469, 0.1413, 0.8052]], "relaxed_in": "r²SCAN+rVV10", "starting_structure": "a measured one from the Crystallography Open Database"}, "ground_state": {"method": "r²SCAN+rVV10", "program": "dft", "energy_above_hull_meV_per_atom": 156, "magnetic_order": "ferromagnetic", "kind_of_order_is_decided_in_this_method": false}, "notes_on_the_results": {"notes": ["The electrons settled in another state when the spectrum was calculated.", "The remaining notes are on the crystal's structure and ground state.", "Its volume ends 7% smaller than in the measured structure from which it began. The calculation leaves out thermal and zero-point expansion.", "The magnetic order is undecided, since the lowest states are too close to rank with confidence. The spins lie 8.7 Å or more apart and hardly couple, so they would be paramagnetic at all but the lowest temperatures."]}, "run_times": {"this_calculation": ["r²SCAN+rVV10 single point with independent-particle optics (77 atoms, 64 k-points, 309 bands, k·p interpolation between the k-points, spin-polarised): 8.3 min on 16 vCPUs (Intel Xeon).", "r²SCAN+rVV10 single point with independent-particle optics (77 atoms, 64 k-points, 1 k-point for the optics, 102 empty bands, spin-polarised): 7.6 min on 16 vCPUs (Intel Xeon).", "Together these used 4.2 vCPU-hours."]}}